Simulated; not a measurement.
{"formula": "UIClF", "space_group": "R3m", "property": "electric field gradients and quadrupole couplings", "method": {"name": "r²SCAN+rVV10", "program": "dft", "known_error": "In our tests on 74 crystals, none a known magnet or with a U, 83 quadrupole couplings lay typically 10% from the measured ones, but small ones can be far off, and in four salts with nearly degenerate d orbitals Fe's Mössbauer splittings were mostly 1.6 to 3 times too large."}, "notes": ["The gradients are for atoms at rest. Vzz is the tensor's principal value of largest size. A coupling is the size of eQVzz/h, for the isotope's tabulated quadrupole moment Q (Stone, IAEA, INDC(NDS)-0833, 2021).", "Spin–orbit coupling is left out, which can move the gradients at and beside U and I. In our tests it moved some heavy elements' by next to nothing, and Bi's in Bi₂Se₃ by over half.", "The gradients are those of the magnetic state, whose order, uneven filling of the orbitals or slight distortion can give a site a gradient or an asymmetry that the structure's symmetry forbids. Where it makes a site's atoms differ, the largest is given. An NQR line leaves out the hyperfine field of that order, which would split it.", "The remaining notes are on the crystal's structure and ground state.", "A partly filled 5f shell has several states in r²SCAN, and a calculation can end in one that is up to 0.1 eV per atom above the lowest, with another gap and another ranking of the magnetic orders.", "The ground state's moments on uranium are the spins alone, without the orbital moments that spin–orbit coupling brings. The real moments on uranium, and their order, may be quite different, or they may vanish.", "r²SCAN puts the filled 5f levels of uranium too high and the empty ones too low, so the real gap may be much wider than r²SCAN's, as it was by 1.5 to 2 eV in our tests of three dioxides.", "With spin–orbit coupling a gap in r²SCAN+rVV10 is usually too narrow, so it needn't be nearer the real one than the gap without.", "r²SCAN+rVV10 can choose the wrong magnetic order, or give one to a crystal that really has none."], "structure": {"cell": {"a": 4.2, "c": 21.166}, "sites": [["U", "3a", 0, 0, 0], ["I", "3a", 0, 0, 0.4387], ["Cl", "3a", 0, 0, 0.2532], ["F", "3a", 0, 0, 0.6652]], "relaxed_in": "r²SCAN+rVV10", "starting_structure": "a calculated one from the Alexandria database"}, "values": {"sites": {"U": {"Vzz_1e21_V_per_m2": null}, "I": {"Vzz_1e21_V_per_m2": 6.5, "asymmetry": 0.03, "isotope": "127I", "quadrupole_coupling_size_MHz": 108, "highest_NQR_line_MHz": 32.4}, "Cl": {"Vzz_1e21_V_per_m2": -0.126, "asymmetry": 0.28, "Vzz_axis": "at 52° to its shortest bond (to F)", "isotope": "35Cl", "quadrupole_coupling_size_MHz": 0.25, "highest_NQR_line_MHz": 0.126}, "F": {"Vzz_1e21_V_per_m2": -4.28, "asymmetry": 0.01}}}, "ground_state": {"method": "r²SCAN+rVV10", "program": "dft", "energy_above_hull_meV_per_atom": 10, "magnetic_order": "antiferromagnetic"}, "notes_on_the_results": {"notes": ["In 10²¹ V/m², Vzz comes out as +34.6 (asymmetry 0.01) at U. That isn't given as a value, since the f shell may be partly filled, and this calculation can't be relied on for which of its orbitals are filled.", "By Löwdin's projections, Cl's p orbital along the axis of Vzz holds 1.81 electrons, and the two across it 1.80 each on average. These counts move charge from anions to cations, so they compare only between sites with like neighbours, and to about 0.03 electron. In our tests an imbalance of under 0.2 electron followed the gradient poorly."]}, "run_times": {"this_property": ["r²SCAN+rVV10 single point with electric field gradients (16 atoms, 128 k-points, spin-polarised): 6.4 min on 16 vCPUs (Intel Xeon).", "r²SCAN+rVV10 single point (16 atoms, 128 k-points, spin-polarised): 4.1 min on 16 vCPUs (Intel Xeon).", "Together these used 2.8 vCPU-hours."]}}